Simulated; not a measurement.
{"series": "Core levels of the products of the adsorption of compounds of S on bare Cu(111)", "what_changes": "the ligands", "about": "These values are gathered from the members' own records, and the series may have further members that aren't given here. A pair of members is compared in the methods that have both. The methods disagree on it if two put it in opposite orders, each by more than any stated margin, and it's otherwise too close to tell if one is within that margin. Signs are counted likewise. A percentage is null where the mean size is within the margin. Agreement between methods doesn't show that they're right.", "quantities": [{"quantity": "Cl 2p3/2 binding energy from the Fermi level, in eV", "methods_and_checks": ["Plane-wave PAW DFT in VASP 6.6.1, as the difference of total energies with and without a core hole, corrected on a surface for the hole's periodic images. Each functional takes the same structure, which r²SCAN+rVV10 in our DFT code relaxed, mostly from a learned potential's proposal. Each element's binding energies are tied to one measured line, so the functionals' agreement on their size shows little, and it's their changes between members that test them. The runs have a frozen core, and on our test molecules r²SCAN's 2p shifts of Al, Si, P and S were on average 6 to 7% larger than all-electron PySCF's, by up to 0.6 eV, and some metals' were off by as large a share or more. A small shift whose initial- and final-state parts nearly cancel can be off by a larger one. A member with unlike atoms of an element gives the sort that its note names. Unless the quantity names an element, that atom can be of another element from one member to the next, as the one that binds comes first. Outside metals each face has its own zero, its vacuum level, so a change of binding energy between faces includes that of their potentials, and spectra wouldn't show it as it stands. Members can differ in their site and coverage, and their own records have the known errors."], "members": [{"member": "SOCl2", "note": "2p3/2 of Cl, bonded to 3 Cu of the surface", "r²SCAN": 198.25, "RPBE": 198.33, "PBEsol": 198.35}, {"member": "SO2Cl2", "note": "2p3/2 of Cl, bonded to 3 Cu of the surface; its sort is unchecked against measurements", "r²SCAN": 198.33, "RPBE": 198.39, "PBEsol": 198.43}], "agreement": {"margin": 0.1, "all methods": {"on_each_member's_sign": {"agree": 2, "disagree": 0}, "on_each_pair's_order": {"agree": 0, "disagree": 0, "too_close_to_tell": 1}}, "RPBE against r²SCAN": {"on_each_member's_sign": {"agree": 2, "disagree": 0}, "on_each_pair's_order": {"agree": 0, "disagree": 0, "too_close_to_tell": 1}, "mean_difference": 0.07, "mean_absolute_difference_as_percent_of_the_mean_size": 0.0, "mean_absolute_difference_in_changes_between_members_as_percent_of_their_mean_size": null}, "PBEsol against r²SCAN": {"on_each_member's_sign": {"agree": 2, "disagree": 0}, "on_each_pair's_order": {"agree": 0, "disagree": 0, "too_close_to_tell": 1}, "mean_difference": 0.1, "mean_absolute_difference_as_percent_of_the_mean_size": 0.1, "mean_absolute_difference_in_changes_between_members_as_percent_of_their_mean_size": null}}}, {"quantity": "shift of the named atom's line from the free molecule's, in eV", "methods_and_checks": ["Plane-wave PAW DFT in VASP 6.6.1, as the difference of total energies with and without a core hole, corrected on a surface for the hole's periodic images. Each functional takes the same structure, which r²SCAN+rVV10 in our DFT code relaxed, mostly from a learned potential's proposal. Each element's binding energies are tied to one measured line, so the functionals' agreement on their size shows little, and it's their changes between members that test them. The runs have a frozen core, and on our test molecules r²SCAN's 2p shifts of Al, Si, P and S were on average 6 to 7% larger than all-electron PySCF's, by up to 0.6 eV, and some metals' were off by as large a share or more. A small shift whose initial- and final-state parts nearly cancel can be off by a larger one. A member with unlike atoms of an element gives the sort that its note names. Unless the quantity names an element, that atom can be of another element from one member to the next, as the one that binds comes first. Outside metals each face has its own zero, its vacuum level, so a change of binding energy between faces includes that of their potentials, and spectra wouldn't show it as it stands. Members can differ in their site and coverage, and their own records have the known errors."], "members": [{"member": "SOCl2", "note": "2p3/2 of Cl, bonded to 3 Cu of the surface; counted from free SOCl2's Cl bonded to S", "r²SCAN": -3.32, "RPBE": -3.38, "PBEsol": -3.15}, {"member": "SO2Cl2", "note": "2p3/2 of Cl, bonded to 3 Cu of the surface; counted from free SO2Cl2's Cl bonded to S; its sort is unchecked against measurements", "r²SCAN": -4.14, "RPBE": -4.18, "PBEsol": -3.94}, {"member": "SF6", "note": "1s of F, bonded to 2 Cu of the surface; counted from free SF6's F bonded to S; its sort is unchecked against measurements", "r²SCAN": -6.83, "RPBE": -6.81, "PBEsol": -6.62}], "agreement": {"margin": 0.1, "all methods": {"on_each_member's_sign": {"agree": 3, "disagree": 0}, "on_each_pair's_order": {"agree": 3, "disagree": 0}}, "RPBE against r²SCAN": {"on_each_member's_sign": {"agree": 3, "disagree": 0}, "on_each_pair's_order": {"agree": 3, "disagree": 0}, "mean_difference": -0.0267, "mean_absolute_difference_as_percent_of_the_mean_size": 0.8, "mean_absolute_difference_in_changes_between_members_as_percent_of_their_mean_size": 2.3}, "PBEsol against r²SCAN": {"on_each_member's_sign": {"agree": 3, "disagree": 0}, "on_each_pair's_order": {"agree": 3, "disagree": 0}, "mean_difference": 0.193, "mean_absolute_difference_as_percent_of_the_mean_size": 4.1, "mean_absolute_difference_in_changes_between_members_as_percent_of_their_mean_size": 1.1}}}, {"quantity": "S 2p3/2 binding energy from the Fermi level, in eV", "methods_and_checks": ["Plane-wave PAW DFT in VASP 6.6.1, as the difference of total energies with and without a core hole, corrected on a surface for the hole's periodic images. Each functional takes the same structure, which r²SCAN+rVV10 in our DFT code relaxed, mostly from a learned potential's proposal. Each element's binding energies are tied to one measured line, so the functionals' agreement on their size shows little, and it's their changes between members that test them. The runs have a frozen core, and on our test molecules r²SCAN's 2p shifts of Al, Si, P and S were on average 6 to 7% larger than all-electron PySCF's, by up to 0.6 eV, and some metals' were off by as large a share or more. A small shift whose initial- and final-state parts nearly cancel can be off by a larger one. A member with unlike atoms of an element gives the sort that its note names. Unless the quantity names an element, that atom can be of another element from one member to the next, as the one that binds comes first. Outside metals each face has its own zero, its vacuum level, so a change of binding energy between faces includes that of their potentials, and spectra wouldn't show it as it stands. Members can differ in their site and coverage, and their own records have the known errors."], "members": [{"member": "SOCl2", "note": "2p3/2 of S in OS, bonded to O, and to 2 Cu of the surface", "r²SCAN": 162.19, "RPBE": 162.29, "PBEsol": 162.39}, {"member": "SO2Cl2", "note": "2p3/2 of S in O2S, bonded to 2 O; its sort is unchecked against measurements", "r²SCAN": 163.7, "RPBE": 163.72, "PBEsol": 163.83}, {"member": "SF6", "note": "2p3/2 of S in F3S (which has no bond to the surface), bonded to 3 F; its own record has a doubt; its sort is unchecked against measurements", "r²SCAN": 168.76, "RPBE": 168.43, "PBEsol": 168.39}], "agreement": {"margin": 0.1, "all methods": {"on_each_member's_sign": {"agree": 3, "disagree": 0}, "on_each_pair's_order": {"agree": 3, "disagree": 0}}, "RPBE against r²SCAN": {"on_each_member's_sign": {"agree": 3, "disagree": 0}, "on_each_pair's_order": {"agree": 3, "disagree": 0}, "mean_difference": -0.07, "mean_absolute_difference_as_percent_of_the_mean_size": 0.1, "mean_absolute_difference_in_changes_between_members_as_percent_of_their_mean_size": 6.5}, "PBEsol against r²SCAN": {"on_each_member's_sign": {"agree": 3, "disagree": 0}, "on_each_pair's_order": {"agree": 3, "disagree": 0}, "mean_difference": -0.0133, "mean_absolute_difference_as_percent_of_the_mean_size": 0.1, "mean_absolute_difference_in_changes_between_members_as_percent_of_their_mean_size": 8.7}}}, {"quantity": "O 1s binding energy from the Fermi level, in eV", "methods_and_checks": ["Plane-wave PAW DFT in VASP 6.6.1, as the difference of total energies with and without a core hole, corrected on a surface for the hole's periodic images. Each functional takes the same structure, which r²SCAN+rVV10 in our DFT code relaxed, mostly from a learned potential's proposal. Each element's binding energies are tied to one measured line, so the functionals' agreement on their size shows little, and it's their changes between members that test them. The runs have a frozen core, and on our test molecules r²SCAN's 2p shifts of Al, Si, P and S were on average 6 to 7% larger than all-electron PySCF's, by up to 0.6 eV, and some metals' were off by as large a share or more. A small shift whose initial- and final-state parts nearly cancel can be off by a larger one. A member with unlike atoms of an element gives the sort that its note names. Unless the quantity names an element, that atom can be of another element from one member to the next, as the one that binds comes first. Outside metals each face has its own zero, its vacuum level, so a change of binding energy between faces includes that of their potentials, and spectra wouldn't show it as it stands. Members can differ in their site and coverage, and their own records have the known errors."], "members": [{"member": "SOCl2", "note": "1s of O in OS, bonded to S, and to Cu of the surface", "r²SCAN": 529.44, "RPBE": 529.51, "PBEsol": 529.68}, {"member": "SO2Cl2", "note": "1s of O in O2S, bonded to S, and to Cu of the surface; its sort is unchecked against measurements", "r²SCAN": 530.73, "RPBE": 530.75, "PBEsol": 530.95}], "agreement": {"margin": 0.1, "all methods": {"on_each_member's_sign": {"agree": 2, "disagree": 0}, "on_each_pair's_order": {"agree": 1, "disagree": 0}}, "RPBE against r²SCAN": {"on_each_member's_sign": {"agree": 2, "disagree": 0}, "on_each_pair's_order": {"agree": 1, "disagree": 0}, "mean_difference": 0.045, "mean_absolute_difference_as_percent_of_the_mean_size": 0.0, "mean_absolute_difference_in_changes_between_members_as_percent_of_their_mean_size": 3.9}, "PBEsol against r²SCAN": {"on_each_member's_sign": {"agree": 2, "disagree": 0}, "on_each_pair's_order": {"agree": 1, "disagree": 0}, "mean_difference": 0.23, "mean_absolute_difference_as_percent_of_the_mean_size": 0.0, "mean_absolute_difference_in_changes_between_members_as_percent_of_their_mean_size": 1.6}}}, {"quantity": "shift from the substrate's own line, of a surface atom that the species has changed, in eV", "methods_and_checks": ["Plane-wave PAW DFT in VASP 6.6.1, as the difference of total energies with and without a core hole, corrected on a surface for the hole's periodic images. Each functional takes the same structure, which r²SCAN+rVV10 in our DFT code relaxed, mostly from a learned potential's proposal. Each element's binding energies are tied to one measured line, so the functionals' agreement on their size shows little, and it's their changes between members that test them. The runs have a frozen core, and on our test molecules r²SCAN's 2p shifts of Al, Si, P and S were on average 6 to 7% larger than all-electron PySCF's, by up to 0.6 eV, and some metals' were off by as large a share or more. A small shift whose initial- and final-state parts nearly cancel can be off by a larger one. A member with unlike atoms of an element gives the sort that its note names. Unless the quantity names an element, that atom can be of another element from one member to the next, as the one that binds comes first. Outside metals each face has its own zero, its vacuum level, so a change of binding energy between faces includes that of their potentials, and spectra wouldn't show it as it stands. Members can differ in their site and coverage, and their own records have the known errors."], "members": [{"member": "SOCl2", "note": "2p3/2 of surface Cu bonded to 9 Cu, and to O of the species", "r²SCAN": -0.32, "RPBE": -0.31, "PBEsol": -0.29}, {"member": "SO2Cl2", "note": "2p3/2 of surface Cu bonded to 9 Cu, and to O of the species; its sort is unchecked against measurements", "r²SCAN": -0.27, "RPBE": -0.27, "PBEsol": -0.26}, {"member": "SF6", "note": "2p3/2 of surface Cu bonded to 9 Cu, and to F of the species; its sort is unchecked against measurements", "r²SCAN": -0.39, "RPBE": -0.4, "PBEsol": -0.4}], "agreement": {"margin": 0.1, "all methods": {"on_each_member's_sign": {"agree": 3, "disagree": 0}, "on_each_pair's_order": {"agree": 1, "disagree": 0, "too_close_to_tell": 2}}, "RPBE against r²SCAN": {"on_each_member's_sign": {"agree": 3, "disagree": 0}, "on_each_pair's_order": {"agree": 1, "disagree": 0, "too_close_to_tell": 2}, "mean_difference": 0.0, "mean_absolute_difference_as_percent_of_the_mean_size": 2.0, "mean_absolute_difference_in_changes_between_members_as_percent_of_their_mean_size": null}, "PBEsol against r²SCAN": {"on_each_member's_sign": {"agree": 3, "disagree": 0}, "on_each_pair's_order": {"agree": 1, "disagree": 0, "too_close_to_tell": 2}, "mean_difference": 0.01, "mean_absolute_difference_as_percent_of_the_mean_size": 5.1, "mean_absolute_difference_in_changes_between_members_as_percent_of_their_mean_size": null}}}]}